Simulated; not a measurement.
{"formula": "ZnTe", "space_group": "F-43m", "property": "point defect", "of": {"defect": "Al on Zn's site"}, "method": {"name": "r²SCAN+rVV10 supercell at one k-point, searched from several starting structures in PBEsol, corrected for its size, and set against HSE06's band edges", "program": "VASP 6.6.1, with our DFT code for the band edges and the permittivity, and pydefect 0.10.1 for the correction", "known_error": "Twenty donors' levels were 0.15 eV from measured ones on average, but the seven deeper than 0.1 eV were 0.4 off and the worst 1.4; formation energies were 0.5 eV off for Schottky and Frenkel pairs, nearly all in halides, and a like calculation of neutral oxygen vacancies was 0.8 eV off."}, "notes": ["Charges from +1 to −1 were calculated, in a supercell of 54 atoms whose images lie 12.9 Å apart. There, at one mean-value k-point, away from Γ, VASP relaxed ten defect structures with PBEsol, and then, with r²SCAN+rVV10, the best at each charge that the defect held. A relaxation stops, often at its first step in the second functional, once it is predicted to gain under 4 meV more in the first or 8 meV in the second, and that gain is counted. One that runs out of steps may have up to 50 meV left. The size correction (after Kumagai and Oba) uses a static permittivity of 10.3.", "The remaining notes are on the crystal's structure and ground state.", "The gap in r²SCAN+rVV10 is typically 20 to 30% too narrow, by our tests.", "With spin–orbit coupling a gap in r²SCAN+rVV10 is usually too narrow, so it needn't be nearer the real one than the gap without."], "caution": "Some of these results are doubtful; see the notes after them.", "structure": {"cell": {"a": 6.082}, "sites": [["Zn", "4a", 0, 0, 0], ["Te", "4c", 0.25, 0.25, 0.25]], "relaxed_in": "r²SCAN+rVV10", "starting_structure": "a calculated one from the Materials Project"}, "values": {"host_band_gap_eV": 2.32, "stable_charges": [1, -1], "transition_levels": [{"charges": "+1/-1", "above_valence_band_eV": 2.18, "below_conduction_band_eV": 0.14}], "formation_energy_with_fermi_level_at_valence_band_top_eV": {"+1": -0.84, "-1": 3.52}, "formation_energy_with_fermi_level_in_mid_gap_eV": 0.31, "growth_for_these_energies": {"favours_the_defect": "most", "chemical_potentials_from_elements_at_0_K_eV": {"Al": 0.0, "Zn": -0.14}, "in_equilibrium_with": ["elemental Al", "solid ZnAl₂Te₄ from the Materials Project"]}}, "ground_state": {"method": "r²SCAN+rVV10", "program": "our DFT code", "energy_above_hull_meV_per_atom": 0, "magnetic_order": "none"}, "notes_on_the_results": {"notes": ["Aligned by the mean electrostatic potential, HSE06's valence-band top lies 0.26 eV below r²SCAN+rVV10's, and its conduction-band bottom 0.22 eV above r²SCAN+rVV10's, whose gap is 1.84 eV with the supercell's settings. These values leave out spin–orbit coupling, which narrows the ground state's gap by 0.28 eV. Unless it is said below, a deep level stays put while those edges move, so its depth changes by that edge's shift.", "The level (+1/−1) takes more than one electron at once (negative U), and there the charge 0 lies 0.11 eV higher with its electron self-trapped (and its self-interaction taken out).", "At a charge of +1, it has 4 Te at 2.65 Å, where Zn had 4 Te at 2.63 Å. At a charge of −1, it has 3 Te at 2.80 Å and 3 Zn at 2.94 to 2.97 Å, where Zn had 4 Te at 2.63 Å (of which 1 Te is now 4.26 Å away), and lies 2.0 Å off the site.", "These further numbers aren't settled. The distortion that traps the electron costs 0.42 eV, so that its light would peak at 1.87 eV.", "With the Fermi level at the valence-band top, the formation energy is 1.45 eV at a charge of 0. By these runs that charge is never stable.", "With the Fermi level less than 0.84 eV above the valence-band top its energy is below zero, so it would form until it had pushed the Fermi level back.", "At a charge of −1 it has moved so far that it is really an interstitial beside a vacancy. Only the nearest neighbours are listed, so longer bonds may be left out.", "The remaining notes are on the crystal's structure and ground state.", "The crystal's relaxation began in space group P3_1 with 6 atoms in the primitive cell, and ended within 0.03 Å of the higher symmetry of space group F-43m."]}, "run_times": {"this_property": ["Our DFT code, r²SCAN single point, 2 runs (2 atoms): 4 s (6×6×6 k-mesh) and 6 s (9×9×9 k-mesh) on 4 vCPUs.", "Our DFT code, r²SCAN single point with band energies, 3 runs (2 atoms): from 5 s (7×7×7 k-mesh, bands at 4 k-points) to 7 s (6×6×6 k-mesh, bands at 45 k-points) on 4 vCPUs (AMD EPYC), summing to 18 s.", "Our DFT code, HSE06 single point with band energies (2 atoms, 6×6×6 k-mesh, bands at 3 k-points): 13 s on 16 vCPUs (AMD EPYC).", "Our DFT code, r²SCAN DFPT Γ-point phonons, permittivity and Born charges with their ground state (2 atoms, 7×7×7 k-mesh, further k-points of its own for the field's response): 16 s on 4 vCPUs (AMD EPYC).", "pydefect, finite-size charge corrections, 13 runs: 2 s each on 4 vCPUs (Intel Xeon), summing to 26 s.", "Its runs, timed or not, include those on the perfect crystal, and any on an element, but not those behind its hull of competing phases."]}}